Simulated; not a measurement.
{"material": "amorphous Hf₀.₈Si₀.₂O₂ on Ge", "family": "amorphous insulators on silicon, germanium and other cubic channels", "design": {"channel": "Ge", "host": "Hf", "guest": "Si", "share": 0.2, "nitrogen": 0}, "what": "one cell of amorphous Hf₀.₈Si₀.₂O₂", "formula": "Hf28O70Si7", "method": "Quenched from the melt with the learned potential PET-MAD, which also gave the vibrations, and relaxed with its cell in r²SCAN (our DFT code). The gap with vibrations is from one snapshot, so its difference from the gap at rest is noisy. A gap is at Γ. It passes over one filled level for every 20 anions, and up to as many empty ones that are spread over fewer than ten atoms. The optical permittivity is from r²SCAN in VASP.", "check_against_measurements": {"summary": "This method failed its check, against internal photoemission from one group on 12 channels and photoemission from seven groups on silicon. Between channels, a change in the insulator's conduction edge over the channel's valence edge was 0.68 eV off (root mean square), where 0.5 was allowed and predicting no change gives 0.70. A change of insulator was 0.69 eV off for electrons, against 0.64, and 0.87 for holes, against 0.92. Without silica, both were about twice as far off as predicting no change. Against internal photoemission, the conduction edges of insulators other than silica lay 0.5 eV too low on silicon, on average, and 0.5 eV too high on germanium. Barriers for holes were 0.7 eV too high on average, and Al₂O₃'s and HfO₂'s on silicon 0.9 to 2.3 eV too high. Nine of the alloy channels weren't compared, SiGe among them. The channel's gap, which the barrier for electrons subtracts, is unchecked, as are the density, the permittivity and the bonds.", "properties": {}}, "caveats": ["By our own rule, a cell is partly crystallised if its cations' strongest Bragg peak is over half a perfect crystal's. Glassy ones have 0.15 to 0.4 of it, and some lie between.", "The hybrid's gaps of these glasses can miss those of real films by about 2 eV either way. Silica's is 9.9 eV against a measured 8.9 (Afanas'ev and Stesmans, 2000)."], "quench_ps": 13.8, "partly_crystallised": false, "density_g_cm3": 6.925, "optical_permittivity_zz": 3.405, "gap_ev": {"r2scan": 4.617, "hse06": 5.696, "dielectric_dependent_pbe0": 6.869, "dielectric_dependent_pbe0_with_vibrations": 6.538}, "cations": {"Hf": {"anions_around": 6.071, "median_bond_angstrom": 2.092}, "Si": {"anions_around": 4.0, "median_bond_angstrom": 1.62}}, "largest_force_left_ev_angstrom": 0.028, "structure_from_learned_potential": {"lattice_angstrom": [[11.621, 0.0, 0.0], [0.0, 11.621, 0.0], [0.0, 0.0, 11.621]], "sites_fractional": [["O", 0.262, 0.9444, 0.3551], ["Hf", 0.1135, 0.112, 0.7047], ["Hf", 0.0744, 0.5751, 0.9773], ["O", 0.2157, 0.6056, 0.6997], ["Hf", 0.1132, 0.7736, 0.7508], ["O", 0.161, 0.2405, 0.1081], ["O", 0.2749, 0.7775, 0.8319], ["Hf", 0.5585, 0.4096, 0.1923], ["O", 0.7617, 0.1875, 0.0363], ["O", 0.4271, 0.4814, 0.5529], ["Hf", 0.7757, 0.5773, 0.084], ["O", 0.2427, 0.8839, 0.5795], ["O", 0.939, 0.6401, 0.0729], ["Hf", 0.8434, 0.5221, 0.4051], ["O", 0.6511, 0.0492, 0.8852], ["O", 0.1477, 0.2553, 0.3383], ["O", 0.3751, 0.2702, 0.4205], ["O", 0.9451, 0.2712, 0.9303], ["O", 0.5039, 0.6845, 0.6774], ["Hf", 0.1106, 0.303, 0.9509], ["O", 0.3176, 0.1071, 0.2301], ["O", 0.5694, 0.3642, 0.0228], ["Hf", 0.3739, 0.6403, 0.7711], ["O", 0.4514, 0.7175, 0.3253], ["O", 0.9512, 0.0708, 0.677], ["O", 0.6681, 0.5785, 0.9338], ["O", 0.2931, 0.3283, 0.7261], ["Si", 0.2054, 0.8534, 0.4452], ["O", 0.7321, 0.9474, 0.7008], ["O", 0.8876, 0.9095, 0.1578], ["O", 0.8614, 0.8927, 0.4857], ["Hf", 0.917, 0.8152, 0.0279], ["Si", 0.3775, 0.3407, 0.8344], ["Si", 0.7233, 0.9402, 0.8434], ["O", 0.0628, 0.2961, 0.663], ["O", 0.1826, 0.4187, 0.5084], ["O", 0.6111, 0.8636, 0.5022], ["O", 0.9069, 0.1841, 0.4739], ["Si", 0.342, 0.9826, 0.6242], ["O", 0.2778, 0.0634, 0.7131], ["Hf", 0.3027, 0.7706, 0.0104], ["O", 0.0935, 0.8297, 0.0067], ["O", 0.3044, 0.314, 0.9506], ["O", 0.4373, 0.6758, 0.9295], ["O", 0.2257, 0.6196, 0.019], ["O", 0.1417, 0.1537, 0.8714], ["Hf", 0.2843, 0.1315, 0.4041], ["Hf", 0.0538, 0.2779, 0.4876], ["O", 0.2821, 0.7703, 0.1962], ["O", 0.5278, 0.4844, 0.3532], ["Hf", 0.3431, 0.4337, 0.4153], ["Hf", 0.83, 0.0335, 0.5725], ["O", 0.9125, 0.2182, 0.2275], ["O", 0.3984, 0.3556, 0.2033], ["Hf", 0.135, 0.9929, 0.9604], ["Si", 0.9621, 0.7929, 0.4902], ["O", 0.0081, 0.7726, 0.6193], ["Hf", 0.1736, 0.4348, 0.6806], ["O", 0.25, 0.725, 0.4202], ["O", 0.6344, 0.8276, 0.8509], ["Hf", 0.5835, 0.7368, 0.9987], ["Si", 0.317, 0.6844, 0.3039], ["O", 0.1126, 0.4492, 0.8542], ["O", 0.4988, 0.272, 0.8267], ["O", 0.2919, 0.5497, 0.2943], ["Hf", 0.5932, 0.1918, 0.9549], ["Hf", 0.8664, 0.0764, 0.1311], ["O", 0.017, 0.6808, 0.8515], ["O", 0.642, 0.4641, 0.6909], ["Hf", 0.5831, 0.8342, 0.6612], ["O", 0.8423, 0.9206, 0.9102], ["O", 0.7425, 0.3821, 0.4622], ["Hf", 0.6086, 0.6585, 0.3148], ["Hf", 0.6534, 0.9473, 0.3572], ["O", 0.466, 0.8314, 0.0821], ["Hf", 0.045, 0.3238, 0.2197], ["Hf", 0.3387, 0.2306, 0.112], ["Hf", 0.7684, 0.2168, 0.363], ["O", 0.7494, 0.7488, 0.0487], ["O", 0.0991, 0.9421, 0.7952], ["O", 0.5101, 0.9784, 0.2829], ["O", 0.9714, 0.4041, 0.367], ["Hf", 0.5996, 0.4712, 0.5291], ["O", 0.772, 0.5499, 0.258], ["O", 0.0151, 0.0628, 0.0511], ["Hf", 0.3685, 0.9376, 0.2054], ["O", 0.6875, 0.6059, 0.4695], ["O", 0.0685, 0.855, 0.423], ["O", 0.7548, 0.0663, 0.2672], ["O", 0.4471, 0.9205, 0.6896], ["Hf", 0.6071, 0.4425, 0.853], ["O", 0.5943, 0.5943, 0.1451], ["O", 0.3867, 0.0509, 0.5139], ["O", 0.4258, 0.4753, 0.8284], ["O", 0.6885, 0.7999, 0.2829], ["O", 0.151, 0.1363, 0.5253], ["O", 0.2825, 0.9537, 0.0429], ["O", 0.0579, 0.429, 0.0803], ["Si", 0.8184, 0.301, 0.9691], ["O", 0.7249, 0.3115, 0.8649], ["O", 0.6983, 0.0989, 0.4737], ["O", 0.6593, 0.2952, 0.256], ["O", 0.9238, 0.6684, 0.4393], ["O", 0.8159, 0.4163, 0.0459], ["O", 0.4664, 0.1388, 0.0479]]}, "structure_after_r2scan": {"lattice_angstrom": [[11.523, 0.027, 0.523], [0.027, 11.309, 0.052], [0.523, 0.052, 11.643]], "sites_fractional": [["O", 0.2751, 0.9482, 0.3465], ["Hf", 0.1006, 0.1016, 0.715], ["Hf", 0.0788, 0.5678, 0.9729], ["O", 0.2186, 0.5939, 0.7105], ["Hf", 0.129, 0.7727, 0.7354], ["O", 0.1999, 0.316, 0.1335], ["O", 0.2842, 0.7726, 0.8207], ["Hf", 0.5756, 0.4191, 0.2035], ["O", 0.7353, 0.1825, 0.0614], ["O", 0.4078, 0.4755, 0.5715], ["Hf", 0.7711, 0.5974, 0.0925], ["O", 0.2383, 0.8743, 0.5745], ["O", 0.9347, 0.6487, 0.0564], ["Hf", 0.8369, 0.538, 0.4138], ["O", 0.6694, 0.0218, 0.8915], ["O", 0.14, 0.2511, 0.3506], ["O", 0.3726, 0.269, 0.4334], ["O", 0.9269, 0.2622, 0.9894], ["O", 0.5136, 0.656, 0.6583], ["Hf", 0.1153, 0.2885, 0.986], ["O", 0.3206, 0.1293, 0.2288], ["O", 0.5333, 0.3403, 0.0397], ["Hf", 0.3768, 0.6246, 0.7719], ["O", 0.4451, 0.7234, 0.3219], ["O", 0.938, 0.0659, 0.6818], ["O", 0.6679, 0.5676, 0.9417], ["O", 0.3069, 0.2931, 0.7219], ["Si", 0.2059, 0.859, 0.4375], ["O", 0.7001, 0.9533, 0.675], ["O", 0.9339, 0.9669, 0.0329], ["O", 0.8581, 0.8917, 0.4964], ["Hf", 0.9241, 0.8056, 0.9563], ["Si", 0.382, 0.307, 0.8293], ["Si", 0.7165, 0.9154, 0.8101], ["O", 0.0649, 0.2925, 0.679], ["O", 0.1842, 0.4163, 0.516], ["O", 0.5958, 0.8397, 0.4599], ["O", 0.8982, 0.1969, 0.4873], ["Si", 0.3392, 0.9724, 0.6177], ["O", 0.2666, 0.0421, 0.7175], ["Hf", 0.2906, 0.7725, 0.0058], ["O", 0.1074, 0.8128, 0.0059], ["O", 0.3045, 0.2703, 0.947], ["O", 0.4406, 0.6619, 0.9228], ["O", 0.2298, 0.6062, 0.0105], ["O", 0.1153, 0.1486, 0.8784], ["Hf", 0.2808, 0.1334, 0.4046], ["Hf", 0.0515, 0.2832, 0.5051], ["O", 0.2877, 0.77, 0.1857], ["O", 0.5342, 0.4986, 0.37], ["Hf", 0.353, 0.436, 0.4135], ["Hf", 0.8277, 0.0437, 0.5694], ["O", 0.9082, 0.2569, 0.2411], ["O", 0.4145, 0.3674, 0.2357], ["Hf", 0.1159, 0.9945, 0.9819], ["Si", 0.9677, 0.7998, 0.4948], ["O", 0.0168, 0.7707, 0.6171], ["Hf", 0.1944, 0.4155, 0.6861], ["O", 0.2332, 0.7232, 0.411], ["O", 0.6225, 0.8055, 0.82], ["Hf", 0.5804, 0.734, 0.9832], ["Si", 0.3146, 0.6858, 0.2949], ["O", 0.1203, 0.4254, 0.8668], ["O", 0.5111, 0.2477, 0.8306], ["O", 0.2902, 0.5468, 0.2923], ["Hf", 0.5942, 0.1627, 0.9592], ["Hf", 0.8915, 0.1162, 0.1226], ["O", 0.0205, 0.6825, 0.8466], ["O", 0.6368, 0.4506, 0.7038], ["Hf", 0.5861, 0.8158, 0.6261], ["O", 0.8438, 0.8681, 0.8245], ["O", 0.7319, 0.3935, 0.4697], ["Hf", 0.609, 0.6852, 0.3324], ["Hf", 0.6595, 0.9608, 0.335], ["O", 0.4645, 0.8452, 0.0548], ["Hf", 0.0525, 0.3511, 0.2432], ["Hf", 0.3656, 0.2587, 0.1167], ["Hf", 0.7691, 0.2329, 0.3729], ["O", 0.7515, 0.7631, 0.0183], ["O", 0.0821, 0.9284, 0.8137], ["O", 0.5244, 0.9898, 0.256], ["O", 0.9771, 0.4234, 0.3921], ["Hf", 0.5833, 0.4921, 0.5538], ["O", 0.7737, 0.5678, 0.2677], ["O", 0.0693, 0.1315, 0.0976], ["Hf", 0.3815, 0.9617, 0.1783], ["O", 0.686, 0.6269, 0.4874], ["O", 0.0693, 0.879, 0.4242], ["O", 0.7951, 0.063, 0.2625], ["O", 0.4441, 0.8958, 0.6653], ["Hf", 0.5973, 0.4334, 0.8676], ["O", 0.5958, 0.611, 0.1568], ["O", 0.385, 0.0471, 0.5078], ["O", 0.4158, 0.4505, 0.834], ["O", 0.7053, 0.8106, 0.2576], ["O", 0.1443, 0.1313, 0.5355], ["O", 0.2693, 0.9604, 0.0397], ["O", 0.0322, 0.4352, 0.0887], ["Si", 0.7938, 0.3048, 0.002], ["O", 0.7256, 0.3115, 0.8862], ["O", 0.6949, 0.0946, 0.4645], ["O", 0.6512, 0.2904, 0.2747], ["O", 0.9314, 0.6777, 0.4383], ["O", 0.7616, 0.4173, 0.0836], ["O", 0.463, 0.1065, 0.0568]]}, "run_times": ["r²SCAN and HSE06 on the channel's crystal in our DFT code (8 atoms): 44 s on 16 vCPUs (Intel Xeon).", "melt, quench and vibrations of the glass with PET-MAD, 6 runs (105 atoms): 2,193 to 2,435 s each on 4 vCPUs (AMD EPYC).", "r²SCAN relaxation of the glass in our DFT code, 6 runs (105 atoms): 224 to 977 s each on 16 vCPUs (AMD EPYC, Intel Xeon).", "levels of the glass in our DFT code, once with HSE06 and twice with dielectric-dependent PBE0, 6 runs (105 atoms): 405 to 776 s each on 16 vCPUs (AMD EPYC, Intel Xeon).", "melt and quench of the insulator on the channel with PET-MAD, 10 runs (224 atoms): 587 to 1,553 s each on 16 vCPUs (AMD EPYC, Intel Xeon).", "r²SCAN relaxation of the stack in our DFT code, 10 runs (224 atoms): 301 to 826 s each on 16 vCPUs (AMD EPYC, Intel Xeon)."]}